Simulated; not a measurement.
{"material": "amorphous Ti₀.₈Tb₀.₂O₁.₃₈N₀.₃₅ on 4H-SiC", "family": "amorphous insulators on GaN and silicon carbide", "design": {"channel": "4H-SiC", "host": "Ti", "guest": "Tb", "share": 0.2, "nitrogen": 0.2}, "what": "one periodic stack of amorphous Ti₀.₈Tb₀.₂O₁.₃₈N₀.₃₅ and 4H-SiC(0001), with two interfaces", "formula": "Tb7Ti29C120H24N15O58Si120", "method": "Quenched from the melt with the learned potential PET-MAD, and partly relaxed in r²SCAN (our DFT code) with the channel's inner planes held. The barriers use this stack's line-up, HSE06 edges for the channel, and dielectric-dependent PBE0 edges for the vibrating glass. The channel is two mirrored halves, whose backs are capped with hydrogen and face each other across a gap.", "check_against_measurements": {"summary": "Barriers for holes were compared with 18 photoemission values from three groups, mostly of simple oxides on GaN. A change of insulator within one group's values was 0.63 eV off, against 1.03 eV for predicting no change, but among the metal oxides alone it was hardly better than predicting no change. Barriers for electrons failed the same check (1.6 eV off, no better than no change), and oxynitrides, the interface's own dipole and the other properties are unchecked.", "properties": {"barrier for holes": {"bar": "missed, with an error in a change of 0.63 eV, where 0.5 was allowed and predicting no change gives 1.03", "least_change_taken_as_resolved": "0.65 eV"}}, "failed": {"barrier for electrons": "an error in a change of 1.63 eV, against a bar of 0.50 and 1.60 for predicting no change"}}, "known_limit": "Against 12 measured cases on GaN and SiC, ten of this method's conduction edges were within about 0.8 eV, as often high as low. MgO's was about 3 eV too low, and that of an oxide of Al and Ti 1.5 eV too high. So a change in the barrier for electrons between insulators was no better than predicting none. Where our DFT code holds a lanthanide's 4f shell in the core, it uses pslibrary's PAW files with an added f projector. That projector was set by agreement with VASP, so a repeat in VASP isn't wholly independent.", "caveats": ["The learned potential treated Tb as Y. DFT has Tb with its 4f shell in the core, so the edges leave out any 4f levels.", "By our own rule, a cell is partly crystallised if its cations' strongest Bragg peak is over half a perfect crystal's. Glassy ones have 0.15 to 0.4 of it, and some lie between.", "The hybrid's gaps of these glasses can miss those of real films by about 2 eV either way. Silica's is 9.9 eV against a measured 8.9 (Afanas'ev and Stesmans, 2000), and MgO's barriers on GaN are 2.3 eV for holes and 0.1 for electrons, against a measured 1.2 and 2.8 (Supardan and colleagues, 2019)."], "quench_ps": 13.8, "partly_crystallised": false, "strongest_bragg_peak_of_the_cations": 0.285, "barriers_ev": {"electrons": -0.823, "holes": 1.288}, "r2scan_gap_at_one_k_point_ev": 1.194, "largest_force_left_ev_angstrom": 0.053, "structure_from_learned_potential": {"lattice_angstrom": [[9.228, 5.328, 0.0], [-9.228, 5.328, 0.0], [0.0, 0.0, 43.797]], "sites_fractional": [["Si", 0.9987, 0.5011, 0.6259], ["Si", 0.1602, 0.8375, 0.6257], ["Si", 0.9983, 0.0071, 0.6256], ["Si", 0.1686, 0.3374, 0.6236], ["Si", 0.3282, 0.6667, 0.6267], ["Si", 0.33, 0.1704, 0.6255], ["Si", 0.5041, 0.5035, 0.6269], ["Si", 0.6603, 0.834, 0.6261], ["Si", 0.4937, 0.9972, 0.626], ["Si", 0.6596, 0.3319, 0.6252], ["Si", 0.8332, 0.6752, 0.6253], ["Si", 0.8291, 0.1693, 0.6281], ["C", 0.1637, 0.6694, 0.6121], ["C", 0.3302, 0.0025, 0.6119], ["C", 0.1651, 0.1697, 0.6103], ["C", 0.337, 0.5051, 0.6117], ["C", 0.4944, 0.8319, 0.6114], ["C", 0.4976, 0.3361, 0.6113], ["C", 0.6647, 0.6696, 0.6113], ["C", 0.8282, 0.0022, 0.6127], ["C", 0.6623, 0.1661, 0.612], ["C", 0.8306, 0.5021, 0.6126], ["C", 0.9975, 0.8391, 0.6102], ["C", 0.9978, 0.334, 0.6115], ["Si", 0.1663, 0.6671, 0.5686], ["Si", 0.3327, 0.0004, 0.5686], ["Si", 0.1663, 0.1667, 0.5678], ["Si", 0.3348, 0.5015, 0.5684], ["Si", 0.4988, 0.8327, 0.5684], ["Si", 0.4995, 0.334, 0.5682], ["Si", 0.6661, 0.6671, 0.5683], ["Si", 0.8323, 0.0004, 0.5689], ["Si", 0.666, 0.1663, 0.5687], ["Si", 0.833, 0.5004, 0.5687], ["Si", 0.9996, 0.8344, 0.5679], ["Si", 0.999, 0.3329, 0.5684], ["C", 0.1667, 0.5, 0.554], ["C", 0.3333, 0.8333, 0.554], ["C", 0.1667, 1.0, 0.554], ["C", 0.3333, 0.3333, 0.554], ["C", 0.5, 0.6667, 0.554], ["C", 0.5, 0.1667, 0.554], ["C", 0.6667, 0.5, 0.554], ["C", 0.8333, 0.8333, 0.554], ["C", 0.6667, 1.0, 0.554], ["C", 0.8333, 0.3333, 0.554], ["C", 0.0, 0.6667, 0.554], ["C", 0.0, 0.1667, 0.554], ["Si", 0.1667, 0.5, 0.5107], ["Si", 0.3333, 0.8333, 0.5107], ["Si", 0.1667, 1.0, 0.5107], ["Si", 0.3333, 0.3333, 0.5107], ["Si", 0.5, 0.6667, 0.5107], ["Si", 0.5, 0.1667, 0.5107], ["Si", 0.6667, 0.5, 0.5107], ["Si", 0.8333, 0.8333, 0.5107], ["Si", 0.6667, 1.0, 0.5107], ["Si", 0.8333, 0.3333, 0.5107], ["Si", 0.0, 0.6667, 0.5107], ["Si", 0.0, 0.1667, 0.5107], ["C", 0.1667, 0.6667, 0.4963], ["C", 0.3333, 0.0, 0.4963], ["C", 0.1667, 0.1667, 0.4963], ["C", 0.3333, 0.5, 0.4963], ["C", 0.5, 0.8333, 0.4963], ["C", 0.5, 0.3333, 0.4963], ["C", 0.6667, 0.6667, 0.4963], ["C", 0.8333, 0.0, 0.4963], ["C", 0.6667, 0.1667, 0.4963], ["C", 0.8333, 0.5, 0.4963], ["C", 0.0, 0.8333, 0.4963], ["C", 0.0, 0.3333, 0.4963], ["Si", 0.1667, 0.6667, 0.4532], ["Si", 0.3333, 0.0, 0.4532], ["Si", 0.1667, 0.1667, 0.4532], ["Si", 0.3333, 0.5, 0.4532], ["Si", 0.5, 0.8333, 0.4532], ["Si", 0.5, 0.3333, 0.4532], ["Si", 0.6667, 0.6667, 0.4532], ["Si", 0.8333, 0.0, 0.4532], ["Si", 0.6667, 0.1667, 0.4532], ["Si", 0.8333, 0.5, 0.4532], ["Si", 0.0, 0.8333, 0.4532], ["Si", 0.0, 0.3333, 0.4532], ["C", 1.0, 0.5, 0.439], ["C", 0.1667, 0.8333, 0.439], ["C", 0.0, 0.0, 0.439], ["C", 0.1667, 0.3333, 0.439], ["C", 0.3333, 0.6667, 0.439], ["C", 0.3333, 0.1667, 0.439], ["C", 0.5, 0.5, 0.439], ["C", 0.6667, 0.8333, 0.439], ["C", 0.5, 1.0, 0.439], ["C", 0.6667, 0.3333, 0.439], ["C", 0.8333, 0.6667, 0.439], ["C", 0.8333, 0.1667, 0.439], ["Si", 1.0, 0.5, 0.3958], ["Si", 0.1667, 0.8333, 0.3958], ["Si", 0.0, 0.0, 0.3958], ["Si", 0.1667, 0.3333, 0.3958], ["Si", 0.3333, 0.6667, 0.3958], ["Si", 0.3333, 0.1667, 0.3958], ["Si", 0.5, 0.5, 0.3958], ["Si", 0.6667, 0.8333, 0.3958], ["Si", 0.5, 1.0, 0.3958], ["Si", 0.6667, 0.3333, 0.3958], ["Si", 0.8333, 0.6667, 0.3958], ["Si", 0.8333, 0.1667, 0.3958], ["C", 0.1667, 0.6667, 0.3814], ["C", 0.3333, 0.0, 0.3814], ["C", 0.1667, 0.1667, 0.3814], ["C", 0.3333, 0.5, 0.3814], ["C", 0.5, 0.8333, 0.3814], ["C", 0.5, 0.3333, 0.3814], ["C", 0.6667, 0.6667, 0.3814], ["C", 0.8333, 0.0, 0.3814], ["C", 0.6667, 0.1667, 0.3814], ["C", 0.8333, 0.5, 0.3814], ["C", 0.0, 0.8333, 0.3814], ["C", 0.0, 0.3333, 0.3814], ["H", 0.1667, 0.6667, 0.3569], ["H", 0.3333, 0.0, 0.3569], ["H", 0.1667, 0.1667, 0.3569], ["H", 0.3333, 0.5, 0.3569], ["H", 0.5, 0.8333, 0.3569], ["H", 0.5, 0.3333, 0.3569], ["H", 0.6667, 0.6667, 0.3569], ["H", 0.8333, 0.0, 0.3569], ["H", 0.6667, 0.1667, 0.3569], ["H", 0.8333, 0.5, 0.3569], ["H", 0.0, 0.8333, 0.3569], ["H", 0.0, 0.3333, 0.3569], ["Si", 0.0035, 0.5039, 0.9995], ["Si", 0.1689, 0.8359, 0.9986], ["Si", 0.999, 0.9992, 0.0007], ["Si", 0.1687, 0.3344, 0.999], ["Si", 0.334, 0.6642, 0.0], ["Si", 0.3334, 0.1661, 0.0009], ["Si", 0.4985, 0.4979, 0.9996], ["Si", 0.6686, 0.8338, 0.9996], ["Si", 0.5016, 0.9991, 0.9977], ["Si", 0.6665, 0.3322, 0.9978], ["Si", 0.8323, 0.6679, 0.9989], ["Si", 0.8365, 0.1702, 0.0007], ["C", 0.1683, 0.6692, 0.0138], ["C", 0.3356, 0.0, 0.0139], ["C", 0.1658, 0.1665, 0.0142], ["C", 0.3336, 0.4985, 0.0147], ["C", 0.501, 0.833, 0.0135], ["C", 0.501, 0.333, 0.014], ["C", 0.6655, 0.6656, 0.0139], ["C", 0.8343, 0.0017, 0.0144], ["C", 0.6674, 0.1667, 0.0135], ["C", 0.8341, 0.5007, 0.0126], ["C", 0.0006, 0.833, 0.0141], ["C", 0.0027, 0.3366, 0.0143], ["Si", 0.1668, 0.6672, 0.0571], ["Si", 0.3339, 0.9998, 0.0571], ["Si", 0.1664, 0.1668, 0.0574], ["Si", 0.3334, 0.4996, 0.0574], ["Si", 0.5002, 0.8335, 0.0569], ["Si", 0.5004, 0.3333, 0.0572], ["Si", 0.6662, 0.6663, 0.0571], ["Si", 0.8334, 0.0003, 0.0576], ["Si", 0.6664, 0.1666, 0.0569], ["Si", 0.8334, 0.5, 0.0566], ["Si", 0.0002, 0.8331, 0.0572], ["Si", 0.0007, 0.3342, 0.0573], ["C", 0.1667, 0.5, 0.0717], ["C", 0.3333, 0.8333, 0.0717], ["C", 0.1667, 1.0, 0.0717], ["C", 0.3333, 0.3333, 0.0717], ["C", 0.5, 0.6667, 0.0717], ["C", 0.5, 0.1667, 0.0717], ["C", 0.6667, 0.5, 0.0717], ["C", 0.8333, 0.8333, 0.0717], ["C", 0.6667, 1.0, 0.0717], ["C", 0.8333, 0.3333, 0.0717], ["C", 0.0, 0.6667, 0.0717], ["C", 0.0, 0.1667, 0.0717], ["Si", 0.1667, 0.5, 0.115], ["Si", 0.3333, 0.8333, 0.115], ["Si", 0.1667, 1.0, 0.115], ["Si", 0.3333, 0.3333, 0.115], ["Si", 0.5, 0.6667, 0.115], ["Si", 0.5, 0.1667, 0.115], ["Si", 0.6667, 0.5, 0.115], ["Si", 0.8333, 0.8333, 0.115], ["Si", 0.6667, 1.0, 0.115], ["Si", 0.8333, 0.3333, 0.115], ["Si", 0.0, 0.6667, 0.115], ["Si", 0.0, 0.1667, 0.115], ["C", 0.1667, 0.6667, 0.1294], ["C", 0.3333, 0.0, 0.1294], ["C", 0.1667, 0.1667, 0.1294], ["C", 0.3333, 0.5, 0.1294], ["C", 0.5, 0.8333, 0.1294], ["C", 0.5, 0.3333, 0.1294], ["C", 0.6667, 0.6667, 0.1294], ["C", 0.8333, 0.0, 0.1294], ["C", 0.6667, 0.1667, 0.1294], ["C", 0.8333, 0.5, 0.1294], ["C", 0.0, 0.8333, 0.1294], ["C", 0.0, 0.3333, 0.1294], ["Si", 0.1667, 0.6667, 0.1725], ["Si", 0.3333, 0.0, 0.1725], ["Si", 0.1667, 0.1667, 0.1725], ["Si", 0.3333, 0.5, 0.1725], ["Si", 0.5, 0.8333, 0.1725], ["Si", 0.5, 0.3333, 0.1725], ["Si", 0.6667, 0.6667, 0.1725], ["Si", 0.8333, 0.0, 0.1725], ["Si", 0.6667, 0.1667, 0.1725], ["Si", 0.8333, 0.5, 0.1725], ["Si", 0.0, 0.8333, 0.1725], ["Si", 0.0, 0.3333, 0.1725], ["C", 1.0, 0.5, 0.1867], ["C", 0.1667, 0.8333, 0.1867], ["C", 0.0, 0.0, 0.1867], ["C", 0.1667, 0.3333, 0.1867], ["C", 0.3333, 0.6667, 0.1867], ["C", 0.3333, 0.1667, 0.1867], ["C", 0.5, 0.5, 0.1867], ["C", 0.6667, 0.8333, 0.1867], ["C", 0.5, 1.0, 0.1867], ["C", 0.6667, 0.3333, 0.1867], ["C", 0.8333, 0.6667, 0.1867], ["C", 0.8333, 0.1667, 0.1867], ["Si", 1.0, 0.5, 0.23], ["Si", 0.1667, 0.8333, 0.23], ["Si", 0.0, 0.0, 0.23], ["Si", 0.1667, 0.3333, 0.23], ["Si", 0.3333, 0.6667, 0.23], ["Si", 0.3333, 0.1667, 0.23], ["Si", 0.5, 0.5, 0.23], ["Si", 0.6667, 0.8333, 0.23], ["Si", 0.5, 1.0, 0.23], ["Si", 0.6667, 0.3333, 0.23], ["Si", 0.8333, 0.6667, 0.23], ["Si", 0.8333, 0.1667, 0.23], ["C", 0.1667, 0.6667, 0.2444], ["C", 0.3333, 0.0, 0.2444], ["C", 0.1667, 0.1667, 0.2444], ["C", 0.3333, 0.5, 0.2444], ["C", 0.5, 0.8333, 0.2444], ["C", 0.5, 0.3333, 0.2444], ["C", 0.6667, 0.6667, 0.2444], ["C", 0.8333, 0.0, 0.2444], ["C", 0.6667, 0.1667, 0.2444], ["C", 0.8333, 0.5, 0.2444], ["C", 0.0, 0.8333, 0.2444], ["C", 0.0, 0.3333, 0.2444], ["H", 0.1667, 0.6667, 0.2688], ["H", 0.3333, 0.0, 0.2688], ["H", 0.1667, 0.1667, 0.2688], ["H", 0.3333, 0.5, 0.2688], ["H", 0.5, 0.8333, 0.2688], ["H", 0.5, 0.3333, 0.2688], ["H", 0.6667, 0.6667, 0.2688], ["H", 0.8333, 0.0, 0.2688], ["H", 0.6667, 0.1667, 0.2688], ["H", 0.8333, 0.5, 0.2688], ["H", 0.0, 0.8333, 0.2688], ["H", 0.0, 0.3333, 0.2688], ["O", 0.0149, 0.5047, 0.961], ["Ti", 0.7673, 0.9129, 0.7748], ["O", 0.485, 0.4852, 0.962], ["O", 0.6005, 0.175, 0.8983], ["O", 0.5862, 0.894, 0.7773], ["O", 0.1629, 0.4698, 0.9104], ["O", 0.3279, 0.6497, 0.9631], ["Ti", 0.6487, 0.5593, 0.842], ["Tb", 0.3792, 0.5011, 0.748], ["O", 0.3279, 0.1881, 0.6625], ["Ti", 0.0491, 0.1585, 0.7763], ["Ti", 0.8642, 0.1325, 0.7062], ["Ti", 0.1354, 0.7048, 0.7383], ["O", 0.9976, 0.9898, 0.9625], ["O", 0.0902, 0.6421, 0.8223], ["N", 0.389, 0.1334, 0.8488], ["O", 0.2454, 0.2755, 0.7669], ["O", 0.0642, 0.2609, 0.7076], ["O", 0.5574, 0.6596, 0.8532], ["O", 0.8687, 0.0563, 0.8072], ["O", 0.217, 0.4868, 0.8473], ["Ti", 0.9414, 0.4086, 0.7559], ["O", 0.0896, 0.0126, 0.7848], ["Ti", 0.8177, 0.3581, 0.685], ["O", 0.3207, 0.1592, 0.9633], ["O", 0.838, 0.7072, 0.8392], ["N", 0.1217, 0.5212, 0.7283], ["Ti", 0.1619, 0.9948, 0.9413], ["Ti", 0.1509, 0.4823, 0.6864], ["O", 0.3895, 0.3978, 0.9068], ["Ti", 0.4616, 0.8522, 0.695], ["N", 0.0265, 0.3437, 0.7889], ["O", 0.8094, 0.7944, 0.712], ["O", 0.8522, 0.1847, 0.9627], ["N", 0.9377, 0.5788, 0.7636], ["O", 0.4819, 0.6955, 0.7131], ["N", 0.1677, 0.3403, 0.9594], ["Ti", 0.8268, 0.8236, 0.9359], ["Ti", 0.8115, 0.6344, 0.7374], ["Ti", 0.397, 0.8563, 0.7898], ["Ti", 0.9317, 0.7473, 0.8799], ["N", 0.012, 0.027, 0.6648], ["N", 0.8224, 0.183, 0.6673], ["O", 0.7664, 0.4756, 0.7089], ["N", 0.8898, 0.0541, 0.7484], ["O", 0.6918, 0.848, 0.9626], ["O", 0.444, 0.6799, 0.9121], ["O", 0.4682, 0.0692, 0.7765], ["Ti", 0.5407, 0.3791, 0.7007], ["O", 0.6703, 0.1565, 0.839], ["O", 0.2822, 0.092, 0.9075], ["Ti", 0.1602, 0.5228, 0.8118], ["O", 0.6567, 0.3259, 0.9611], ["O", 0.3102, 0.653, 0.6649], ["O", 0.0083, 0.7407, 0.718], ["Ti", 0.4753, 0.0053, 0.8641], ["O", 0.1451, 0.0277, 0.7131], ["Tb", 0.9974, 0.7806, 0.8005], ["Ti", 0.014, 0.3488, 0.9418], ["O", 0.1357, 0.8399, 0.6625], ["O", 0.8366, 0.703, 0.6621], ["O", 0.1874, 0.3515, 0.6607], ["O", 0.7708, 0.923, 0.9096], ["Ti", 0.085, 0.3455, 0.8746], ["N", 0.1026, 0.887, 0.8517], ["O", 0.7463, 0.6863, 0.8995], ["Ti", 0.8449, 0.2147, 0.8126], ["O", 0.8034, 0.7553, 0.7724], ["N", 0.1756, 0.8478, 0.959], ["O", 0.0403, 0.6594, 0.8864], ["N", 0.8185, 0.2695, 0.7241], ["O", 0.6206, 0.0015, 0.7176], ["Ti", 0.7571, 0.2972, 0.8719], ["O", 0.7467, 0.2579, 0.7814], ["O", 0.2125, 0.8379, 0.7719], ["N", 0.5967, 0.5403, 0.7272], ["Tb", 0.4927, 0.2856, 0.9276], ["N", 0.0014, 0.4881, 0.6658], ["Ti", 0.1893, 0.7758, 0.8553], ["O", 0.8265, 0.6831, 0.9619], ["Tb", 0.2836, 0.0848, 0.7528], ["O", 0.9008, 0.2722, 0.903], ["O", 0.3147, 0.8325, 0.7176], ["O", 0.5703, 0.467, 0.8069], ["Tb", 0.2278, 0.7089, 0.927], ["O", 0.3112, 0.6358, 0.7848], ["Ti", 0.1778, 0.1823, 0.688], ["Ti", 0.6013, 0.7662, 0.888], ["O", 0.9353, 0.3341, 0.8466], ["O", 0.6373, 0.821, 0.6636], ["Ti", 0.0, 0.8612, 0.6851], ["O", 0.6479, 0.325, 0.663], ["N", 0.6923, 0.4132, 0.8585], ["O", 0.5087, 0.9967, 0.9607], ["O", 0.5888, 0.9301, 0.8782], ["Tb", 0.6815, 0.0528, 0.928], ["Ti", 0.3497, 0.491, 0.934], ["Ti", 0.6215, 0.1362, 0.7445], ["O", 0.5323, 0.5116, 0.6652], ["Tb", 0.558, 0.259, 0.8144], ["O", 0.1238, 0.2047, 0.8674], ["Ti", 0.2222, 0.0893, 0.8677], ["Ti", 0.6336, 0.6862, 0.6932], ["N", 0.3784, 0.8753, 0.8298], ["O", 0.0057, 0.8867, 0.9111], ["O", 0.3513, 0.3289, 0.7123], ["O", 0.476, 0.9699, 0.6627], ["O", 0.3212, 0.8669, 0.8884], ["O", 0.5219, 0.2128, 0.726]]}, "structure_after_r2scan": {"lattice_angstrom": [[9.228, 5.328, 0.0], [-9.228, 5.328, 0.0], [0.0, 0.0, 43.797]], "sites_fractional": [["Si", 0.9989, 0.4993, 0.6259], ["Si", 0.1603, 0.8348, 0.6256], ["Si", 0.9976, 0.0039, 0.6258], ["Si", 0.1679, 0.3351, 0.6234], ["Si", 0.3287, 0.6656, 0.6261], ["Si", 0.3305, 0.1682, 0.6252], ["Si", 0.5042, 0.5015, 0.6266], ["Si", 0.6605, 0.832, 0.6262], ["Si", 0.494, 0.9957, 0.6261], ["Si", 0.6593, 0.3298, 0.625], ["Si", 0.8329, 0.6726, 0.6253], ["Si", 0.8296, 0.1671, 0.6276], ["C", 0.1638, 0.6678, 0.612], ["C", 0.3302, 0.0003, 0.612], ["C", 0.1648, 0.1676, 0.6104], ["C", 0.3365, 0.503, 0.6118], ["C", 0.4953, 0.831, 0.6114], ["C", 0.4975, 0.3342, 0.6111], ["C", 0.6649, 0.6681, 0.6113], ["C", 0.8283, 0.9999, 0.6127], ["C", 0.6624, 0.1645, 0.612], ["C", 0.8305, 0.5002, 0.6128], ["C", 0.9976, 0.8367, 0.6103], ["C", 0.9981, 0.3327, 0.6113], ["Si", 0.1661, 0.6668, 0.5685], ["Si", 0.3327, 1.0, 0.5685], ["Si", 0.1661, 0.1663, 0.5678], ["Si", 0.3349, 0.5011, 0.5683], ["Si", 0.499, 0.8325, 0.5683], ["Si", 0.4995, 0.3337, 0.5681], ["Si", 0.6661, 0.667, 0.5683], ["Si", 0.8323, 1.0, 0.5688], ["Si", 0.6659, 0.1658, 0.5686], ["Si", 0.8331, 0.5001, 0.5687], ["Si", 0.9996, 0.8342, 0.5679], ["Si", 0.9991, 0.3326, 0.5683], ["C", 0.1667, 0.5, 0.554], ["C", 0.3333, 0.8333, 0.554], ["C", 0.1667, 1.0, 0.554], ["C", 0.3333, 0.3333, 0.554], ["C", 0.5, 0.6667, 0.554], ["C", 0.5, 0.1667, 0.554], ["C", 0.6667, 0.5, 0.554], ["C", 0.8333, 0.8333, 0.554], ["C", 0.6667, 1.0, 0.554], ["C", 0.8333, 0.3333, 0.554], ["C", 0.0, 0.6667, 0.554], ["C", 0.0, 0.1667, 0.554], ["Si", 0.1667, 0.5, 0.5107], ["Si", 0.3333, 0.8333, 0.5107], ["Si", 0.1667, 1.0, 0.5107], ["Si", 0.3333, 0.3333, 0.5107], ["Si", 0.5, 0.6667, 0.5107], ["Si", 0.5, 0.1667, 0.5107], ["Si", 0.6667, 0.5, 0.5107], ["Si", 0.8333, 0.8333, 0.5107], ["Si", 0.6667, 1.0, 0.5107], ["Si", 0.8333, 0.3333, 0.5107], ["Si", 0.0, 0.6667, 0.5107], ["Si", 0.0, 0.1667, 0.5107], ["C", 0.1667, 0.6667, 0.4963], ["C", 0.3333, 0.0, 0.4963], ["C", 0.1667, 0.1667, 0.4963], ["C", 0.3333, 0.5, 0.4963], ["C", 0.5, 0.8333, 0.4963], ["C", 0.5, 0.3333, 0.4963], ["C", 0.6667, 0.6667, 0.4963], ["C", 0.8333, 0.0, 0.4963], ["C", 0.6667, 0.1667, 0.4963], ["C", 0.8333, 0.5, 0.4963], ["C", 0.0, 0.8333, 0.4963], ["C", 0.0, 0.3333, 0.4963], ["Si", 0.1667, 0.6667, 0.4532], ["Si", 0.3333, 0.0, 0.4532], ["Si", 0.1667, 0.1667, 0.4532], ["Si", 0.3333, 0.5, 0.4532], ["Si", 0.5, 0.8333, 0.4532], ["Si", 0.5, 0.3333, 0.4532], ["Si", 0.6667, 0.6667, 0.4532], ["Si", 0.8333, 0.0, 0.4532], ["Si", 0.6667, 0.1667, 0.4532], ["Si", 0.8333, 0.5, 0.4532], ["Si", 0.0, 0.8333, 0.4532], ["Si", 0.0, 0.3333, 0.4532], ["C", 1.0, 0.5, 0.439], ["C", 0.1667, 0.8333, 0.439], ["C", 0.0, 0.0, 0.439], ["C", 0.1667, 0.3333, 0.439], ["C", 0.3333, 0.6667, 0.439], ["C", 0.3333, 0.1667, 0.439], ["C", 0.5, 0.5, 0.439], ["C", 0.6667, 0.8333, 0.439], ["C", 0.5, 1.0, 0.439], ["C", 0.6667, 0.3333, 0.439], ["C", 0.8333, 0.6667, 0.439], ["C", 0.8333, 0.1667, 0.439], ["Si", 1.0, 0.5, 0.3958], ["Si", 0.1667, 0.8333, 0.3958], ["Si", 0.0, 0.0, 0.3958], ["Si", 0.1667, 0.3333, 0.3958], ["Si", 0.3333, 0.6667, 0.3958], ["Si", 0.3333, 0.1667, 0.3958], ["Si", 0.5, 0.5, 0.3958], ["Si", 0.6667, 0.8333, 0.3958], ["Si", 0.5, 1.0, 0.3958], ["Si", 0.6667, 0.3333, 0.3958], ["Si", 0.8333, 0.6667, 0.3958], ["Si", 0.8333, 0.1667, 0.3958], ["C", 0.1667, 0.6667, 0.3814], ["C", 0.3333, 0.0, 0.3814], ["C", 0.1667, 0.1667, 0.3814], ["C", 0.3333, 0.5, 0.3814], ["C", 0.5, 0.8333, 0.3814], ["C", 0.5, 0.3333, 0.3814], ["C", 0.6667, 0.6667, 0.3814], ["C", 0.8333, 0.0, 0.3814], ["C", 0.6667, 0.1667, 0.3814], ["C", 0.8333, 0.5, 0.3814], ["C", 0.0, 0.8333, 0.3814], ["C", 0.0, 0.3333, 0.3814], ["H", 0.1667, 0.6667, 0.3569], ["H", 0.3333, 0.0, 0.3569], ["H", 0.1667, 0.1667, 0.3569], ["H", 0.3333, 0.5, 0.3569], ["H", 0.5, 0.8333, 0.3569], ["H", 0.5, 0.3333, 0.3569], ["H", 0.6667, 0.6667, 0.3569], ["H", 0.8333, 0.0, 0.3569], ["H", 0.6667, 0.1667, 0.3569], ["H", 0.8333, 0.5, 0.3569], ["H", 0.0, 0.8333, 0.3569], ["H", 0.0, 0.3333, 0.3569], ["Si", 0.0046, 0.502, 0.9996], ["Si", 0.1701, 0.834, 0.9995], ["Si", 0.0006, 0.9975, 0.0009], ["Si", 0.1707, 0.3329, 0.9999], ["Si", 0.3363, 0.6627, 0.0004], ["Si", 0.3358, 0.1655, 0.0007], ["Si", 0.5006, 0.498, 0.0005], ["Si", 0.6711, 0.8331, 0.0003], ["Si", 0.502, 0.9972, 0.9986], ["Si", 0.6669, 0.3302, 0.9978], ["Si", 0.8335, 0.6661, 0.9998], ["Si", 0.8381, 0.1693, 0.0014], ["C", 0.1698, 0.6673, 0.0139], ["C", 0.3368, 0.9995, 0.0142], ["C", 0.1677, 0.1648, 0.0142], ["C", 0.3351, 0.4976, 0.0152], ["C", 0.5027, 0.8316, 0.0138], ["C", 0.5023, 0.3321, 0.0141], ["C", 0.6676, 0.6653, 0.0144], ["C", 0.8364, 0.0011, 0.0147], ["C", 0.6685, 0.1654, 0.0137], ["C", 0.8351, 0.4989, 0.0126], ["C", 0.0015, 0.8316, 0.0144], ["C", 0.0041, 0.3356, 0.0146], ["Si", 0.167, 0.6669, 0.0572], ["Si", 0.3341, 0.9998, 0.0572], ["Si", 0.1667, 0.1664, 0.0574], ["Si", 0.3334, 0.4993, 0.0577], ["Si", 0.5005, 0.833, 0.0571], ["Si", 0.5005, 0.3329, 0.0572], ["Si", 0.6664, 0.6663, 0.0574], ["Si", 0.8338, 0.0001, 0.0577], ["Si", 0.6665, 0.1664, 0.057], ["Si", 0.8335, 0.4996, 0.0567], ["Si", 0.0003, 0.8329, 0.0574], ["Si", 0.0009, 0.3341, 0.0576], ["C", 0.1667, 0.5, 0.0717], ["C", 0.3333, 0.8333, 0.0717], ["C", 0.1667, 1.0, 0.0717], ["C", 0.3333, 0.3333, 0.0717], ["C", 0.5, 0.6667, 0.0717], ["C", 0.5, 0.1667, 0.0717], ["C", 0.6667, 0.5, 0.0717], ["C", 0.8333, 0.8333, 0.0717], ["C", 0.6667, 1.0, 0.0717], ["C", 0.8333, 0.3333, 0.0717], ["C", 0.0, 0.6667, 0.0717], ["C", 0.0, 0.1667, 0.0717], ["Si", 0.1667, 0.5, 0.115], ["Si", 0.3333, 0.8333, 0.115], ["Si", 0.1667, 1.0, 0.115], ["Si", 0.3333, 0.3333, 0.115], ["Si", 0.5, 0.6667, 0.115], ["Si", 0.5, 0.1667, 0.115], ["Si", 0.6667, 0.5, 0.115], ["Si", 0.8333, 0.8333, 0.115], ["Si", 0.6667, 1.0, 0.115], ["Si", 0.8333, 0.3333, 0.115], ["Si", 0.0, 0.6667, 0.115], ["Si", 0.0, 0.1667, 0.115], ["C", 0.1667, 0.6667, 0.1294], ["C", 0.3333, 0.0, 0.1294], ["C", 0.1667, 0.1667, 0.1294], ["C", 0.3333, 0.5, 0.1294], ["C", 0.5, 0.8333, 0.1294], ["C", 0.5, 0.3333, 0.1294], ["C", 0.6667, 0.6667, 0.1294], ["C", 0.8333, 0.0, 0.1294], ["C", 0.6667, 0.1667, 0.1294], ["C", 0.8333, 0.5, 0.1294], ["C", 0.0, 0.8333, 0.1294], ["C", 0.0, 0.3333, 0.1294], ["Si", 0.1667, 0.6667, 0.1725], ["Si", 0.3333, 0.0, 0.1725], ["Si", 0.1667, 0.1667, 0.1725], ["Si", 0.3333, 0.5, 0.1725], ["Si", 0.5, 0.8333, 0.1725], ["Si", 0.5, 0.3333, 0.1725], ["Si", 0.6667, 0.6667, 0.1725], ["Si", 0.8333, 0.0, 0.1725], ["Si", 0.6667, 0.1667, 0.1725], ["Si", 0.8333, 0.5, 0.1725], ["Si", 0.0, 0.8333, 0.1725], ["Si", 0.0, 0.3333, 0.1725], ["C", 1.0, 0.5, 0.1867], ["C", 0.1667, 0.8333, 0.1867], ["C", 0.0, 0.0, 0.1867], ["C", 0.1667, 0.3333, 0.1867], ["C", 0.3333, 0.6667, 0.1867], ["C", 0.3333, 0.1667, 0.1867], ["C", 0.5, 0.5, 0.1867], ["C", 0.6667, 0.8333, 0.1867], ["C", 0.5, 1.0, 0.1867], ["C", 0.6667, 0.3333, 0.1867], ["C", 0.8333, 0.6667, 0.1867], ["C", 0.8333, 0.1667, 0.1867], ["Si", 1.0, 0.5, 0.23], ["Si", 0.1667, 0.8333, 0.23], ["Si", 0.0, 0.0, 0.23], ["Si", 0.1667, 0.3333, 0.23], ["Si", 0.3333, 0.6667, 0.23], ["Si", 0.3333, 0.1667, 0.23], ["Si", 0.5, 0.5, 0.23], ["Si", 0.6667, 0.8333, 0.23], ["Si", 0.5, 1.0, 0.23], ["Si", 0.6667, 0.3333, 0.23], ["Si", 0.8333, 0.6667, 0.23], ["Si", 0.8333, 0.1667, 0.23], ["C", 0.1667, 0.6667, 0.2444], ["C", 0.3333, 0.0, 0.2444], ["C", 0.1667, 0.1667, 0.2444], ["C", 0.3333, 0.5, 0.2444], ["C", 0.5, 0.8333, 0.2444], ["C", 0.5, 0.3333, 0.2444], ["C", 0.6667, 0.6667, 0.2444], ["C", 0.8333, 0.0, 0.2444], ["C", 0.6667, 0.1667, 0.2444], ["C", 0.8333, 0.5, 0.2444], ["C", 0.0, 0.8333, 0.2444], ["C", 0.0, 0.3333, 0.2444], ["H", 0.1667, 0.6667, 0.2688], ["H", 0.3333, 0.0, 0.2688], ["H", 0.1667, 0.1667, 0.2688], ["H", 0.3333, 0.5, 0.2688], ["H", 0.5, 0.8333, 0.2688], ["H", 0.5, 0.3333, 0.2688], ["H", 0.6667, 0.6667, 0.2688], ["H", 0.8333, 0.0, 0.2688], ["H", 0.6667, 0.1667, 0.2688], ["H", 0.8333, 0.5, 0.2688], ["H", 0.0, 0.8333, 0.2688], ["H", 0.0, 0.3333, 0.2688], ["O", 0.0182, 0.5003, 0.9611], ["Ti", 0.7731, 0.8939, 0.7744], ["O", 0.4905, 0.4906, 0.9632], ["O", 0.606, 0.1319, 0.8971], ["O", 0.5918, 0.8639, 0.7783], ["O", 0.1701, 0.4621, 0.9107], ["O", 0.3326, 0.6466, 0.9635], ["Ti", 0.6651, 0.5276, 0.8445], ["Tb", 0.3686, 0.4872, 0.7464], ["O", 0.329, 0.1827, 0.6622], ["Ti", 0.0553, 0.1406, 0.7741], ["Ti", 0.869, 0.1228, 0.7059], ["Ti", 0.1356, 0.6919, 0.7384], ["O", 0.0002, 0.9864, 0.9625], ["O", 0.094, 0.6233, 0.8237], ["N", 0.398, 0.12, 0.8498], ["O", 0.251, 0.2544, 0.7651], ["O", 0.0656, 0.2488, 0.7086], ["O", 0.5539, 0.6018, 0.8568], ["O", 0.8786, 0.0398, 0.8059], ["O", 0.229, 0.4742, 0.8476], ["Ti", 0.9543, 0.3943, 0.7549], ["O", 0.0896, 0.9917, 0.7835], ["Ti", 0.8178, 0.3484, 0.6842], ["O", 0.3248, 0.1565, 0.9629], ["O", 0.8483, 0.6885, 0.8411], ["N", 0.1379, 0.5139, 0.7281], ["Ti", 0.1682, 0.9919, 0.9419], ["Ti", 0.1555, 0.4815, 0.6853], ["O", 0.3895, 0.3763, 0.909], ["Ti", 0.4604, 0.8464, 0.6943], ["N", 0.0386, 0.3285, 0.7881], ["O", 0.8086, 0.7821, 0.7125], ["O", 0.8555, 0.1825, 0.9634], ["N", 0.9477, 0.5613, 0.7629], ["O", 0.4805, 0.6892, 0.7124], ["N", 0.1713, 0.3365, 0.9603], ["Ti", 0.8348, 0.8183, 0.9367], ["Ti", 0.8096, 0.6219, 0.7364], ["Ti", 0.402, 0.8355, 0.789], ["Ti", 0.9421, 0.7379, 0.8813], ["N", 0.0087, 0.0183, 0.6653], ["N", 0.8241, 0.1781, 0.667], ["O", 0.7682, 0.4667, 0.7094], ["N", 0.8911, 0.0389, 0.747], ["O", 0.6969, 0.8481, 0.963], ["O", 0.4576, 0.6685, 0.9127], ["O", 0.4775, 0.049, 0.7743], ["Ti", 0.5398, 0.3719, 0.6997], ["O", 0.6827, 0.1386, 0.8384], ["O", 0.2905, 0.0673, 0.9077], ["Ti", 0.1649, 0.5049, 0.8126], ["O", 0.6571, 0.3205, 0.961], ["O", 0.3116, 0.6524, 0.6645], ["O", 0.0112, 0.7364, 0.7191], ["Ti", 0.4941, 0.9768, 0.8639], ["O", 0.1466, 0.0206, 0.7124], ["Tb", 0.0019, 0.7608, 0.801], ["Ti", 0.0206, 0.3447, 0.9421], ["O", 0.1356, 0.8329, 0.6626], ["O", 0.8368, 0.698, 0.6622], ["O", 0.1831, 0.3458, 0.6609], ["O", 0.7653, 0.9025, 0.9086], ["Ti", 0.0987, 0.3344, 0.8754], ["N", 0.1132, 0.8734, 0.8521], ["O", 0.7595, 0.6733, 0.9011], ["Ti", 0.8578, 0.1997, 0.8117], ["O", 0.8081, 0.7358, 0.7727], ["N", 0.1754, 0.8438, 0.9599], ["O", 0.0524, 0.6525, 0.8879], ["N", 0.8247, 0.2632, 0.7232], ["O", 0.6208, 0.9929, 0.7179], ["Ti", 0.7695, 0.2688, 0.8732], ["O", 0.7579, 0.24, 0.7806], ["O", 0.2159, 0.8205, 0.7719], ["N", 0.5947, 0.5316, 0.7267], ["Tb", 0.5024, 0.2628, 0.9246], ["N", 0.002, 0.4854, 0.666], ["Ti", 0.1975, 0.7616, 0.8557], ["O", 0.8288, 0.6793, 0.9625], ["Tb", 0.2847, 0.0592, 0.7516], ["O", 0.9114, 0.2588, 0.9032], ["O", 0.3157, 0.8295, 0.7173], ["O", 0.6021, 0.4429, 0.8084], ["Tb", 0.228, 0.7024, 0.9286], ["O", 0.3129, 0.6171, 0.785], ["Ti", 0.1782, 0.1737, 0.6875], ["Ti", 0.6068, 0.7356, 0.8872], ["O", 0.9472, 0.3148, 0.8463], ["O", 0.6383, 0.8183, 0.6639], ["Ti", 0.0002, 0.8518, 0.6852], ["O", 0.6485, 0.3215, 0.663], ["N", 0.705, 0.3908, 0.8654], ["O", 0.5067, 0.9915, 0.9614], ["O", 0.5939, 0.8855, 0.8681], ["Tb", 0.6857, 0.0294, 0.9323], ["Ti", 0.3559, 0.4804, 0.9348], ["Ti", 0.6278, 0.1335, 0.7428], ["O", 0.533, 0.5076, 0.6649], ["Tb", 0.5611, 0.2263, 0.8136], ["O", 0.1348, 0.1928, 0.8689], ["Ti", 0.2327, 0.0746, 0.868], ["Ti", 0.6316, 0.6792, 0.693], ["N", 0.3813, 0.8618, 0.828], ["O", 0.0114, 0.8832, 0.9113], ["O", 0.3512, 0.325, 0.7104], ["O", 0.4779, 0.9695, 0.663], ["O", 0.3383, 0.8448, 0.8877], ["O", 0.5225, 0.2075, 0.7255]]}, "definitions": "The barrier for holes is the channel's valence edge less the insulator's, and that for electrons is the insulator's conduction edge less the channel's. By our own rule, the glass's valence edge passes over one filled level for every 20 anions, which in oxides usually puts it 0.2 to 0.7 eV under the highest, and with nitrogen can put it further. Its conduction edge passes over up to as many empty levels that are spread over fewer than ten atoms.", "run_times": ["r²SCAN and HSE06 on the channel's crystal in our DFT code (8 atoms): 8 s on 16 vCPUs (Intel Xeon).", "melt, quench and vibrations of the glass with PET-MAD, 6 runs (109 atoms): 2,028 to 2,793 s each on 4 vCPUs (AMD EPYC).", "r²SCAN relaxation of the glass in our DFT code, 6 runs (109 atoms): 340 to 1,293 s each on 16 vCPUs (Intel Xeon).", "levels of the glass in our DFT code, once with HSE06 and twice with dielectric-dependent PBE0, 6 runs (109 atoms): 410 to 664 s each on 16 vCPUs (Intel Xeon).", "melt and quench of the insulator on the channel with PET-MAD, 10 runs (277 atoms): 1,027 to 2,147 s each on 16 vCPUs (AMD EPYC).", "r²SCAN relaxation of the stack in our DFT code, 10 runs (373 atoms): 274 to 727 s each on 16 vCPUs (Intel Xeon)."]}